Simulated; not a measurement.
{"reaction": "As(OtBu)3 + H2O → As(OH)(OtBu)2 + tBuOH", "what": "Exchange of OtBu in tris(tert-butoxy)arsine with H2O, in the gas", "ligands": {"OtBu": "tert-butoxo", "OH": "hydroxo"}, "about": "Each species is calculated as one uncharged molecule in vacuum, in its lowest form found, whatever its form in a real solid, liquid or vapour. Molecules are chosen to fill series, and some have never been made.", "series": ["Exchange of OtBu in M(OtBu)3 with H2O, in the gas", "Exchange of X in AsX3 with H2O, in the gas"], "method": {"program": "The DFT code, in Gaussian basis sets, with all electrons and scalar relativity (X2C).", "structures": "Shapes, conformers and spins were searched with the learned potential OrbMol-v2. The lowest few of each spin were then relaxed in PBE0-D3(BJ), which also gave the harmonic vibrations. That used x2c-TZVPPall on C and H, and the energies' basis on other atoms.", "energies": "Single points on those structures, each with a search for lower electronic states, in x2c-TZVPPall (quadruple zeta from K on) with added diffuse functions, and with no counterpoise correction. Open shells are unrestricted, and so is a singlet where that lowers it. Each species has the spin that is lowest in ωB97M-V, which is the main method. ωB97M(2) is a double hybrid.", "CCSD(T)": "On restricted Hartree–Fock orbitals, in x2c-TZVPPall, plus MP2's change on going to x2c-QZVPPall with added diffuse functions. Hf to Hg instead have cc-pwCVTZ-PP and cc-pwCVQZ-PP, with core potentials. The valence is correlated, with any shells just under it, and the rest is frozen. It isn't extrapolated to a complete basis.", "thermal_terms": "An ideal gas at 1 bar, of rigid rotors with PBE0-D3(BJ)'s unscaled harmonic vibrations. The entropy of modes under about 100 cm⁻¹ is damped by Grimme's formula. Only one conformer counts, so entropies and free energies of floppy molecules are rough. All the methods share these terms, and the spin–orbit shift.", "charges_and_bond_orders": "Intrinsic charges and spin populations come from the DFT code's own form of intrinsic atomic orbitals, and bond orders are Wiberg–Mayer indices in similar orbitals.", "spin_orbit_coupling": "Only degenerate radicals' first-order lowering is counted, from their PBE0 orbitals, or for a free atom from the DFT code's built-in PBE atom."}, "check_against_measurements": "This reaction counts as unchecked, as the check had too few cases like it. On 30 measured exchange enthalpies (nearly all the mean, per ligand, of replacing all of a centre's halides, methyls or hydrides with HF or water), ωB97M-V is off by a mean of 5 kJ/mol (11%), and passes the marks that were set beforehand.", "check_of_the_search": "Of 139 random reactions that were searched again, with 2.5 times the effort and other random starts, 0 of 263 species and 2 of 32 saddles came out over 4 kJ/mol lower. The largest fall in a barrier was 41 kJ/mol (13%). The reaction enthalpies moved by a mean of 0.1 kJ/mol (0.04%). That leaves out 1 whose repeat hadn't ended.", "products_less_reactants": {"enthalpy_at_298_K_kJ_per_mol": {"ωB97M-V": -0.7, "PBE0-D3(BJ)": -3.3, "r²SCAN-D4": -4.6, "ωB97M(2)": 0.0, "CCSD(T)": 2.6}, "agreement": "The 5 values leave its sign open, as at least one is within 4 kJ/mol of zero. They span 7 kJ/mol.", "its_parts_kJ_per_mol": {"ωB97M-V electronic energy": -1.6, "spin–orbit shift": 0.0, "PBE0-D3(BJ) zero-point energy": 4.8, "heating to 298 K": -3.8}, "PBE0-D3(BJ)_entropy_at_298_K_J_per_mol_K": 43, "ωB97M-V_Gibbs_energy_at_1_bar_kJ_per_mol": {"298 K": -14, "500 K": -24, "700 K": -35}, "D3(BJ)_dispersion's_part_of_PBE0's_value_kJ_per_mol": 17.0}, "barrier": {"path": "One step, in the reactant's spin, in which one molecule of the co-reactant binds to the centre, and passes a hydrogen to the leaving ligand's donor atom. No other mechanism was searched, and one may be faster. Any complex of the two reactants isn't calculated here. Where a Lewis acid meets a base such as NH3 or H2O, the barrier from their complex can be higher by 100 kJ/mol or more.", "no_result": "The learned potential OrbMol-v2 found a saddle point, but neither PBE0-D3(BJ) nor ωB97M-V gave one from it that joins these reactants and products. That doesn't show that there is none."}, "species": [{"species": "As(OtBu)3", "name": "tris(tert-butoxy)arsine", "formula": "C12H27AsO3", "spin": "singlet", "starts_relaxed": {"by the learned potential": 48, "by DFT, until clearly higher": 2}, "in_PBE0-D3(BJ)": {"bonds_to_the_centre": [{"ligand": "OtBu", "count": 1, "distances_Å": {"As–O": 1.798}, "bond_order": 0.77, "relaxed_force_constant_N_per_m": 299, "ligand's_intrinsic_charge_e": -0.42}, {"ligand": "OtBu", "count": 1, "distances_Å": {"As–O": 1.753}, "bond_order": 0.86, "relaxed_force_constant_N_per_m": 360, "ligand's_intrinsic_charge_e": -0.39}, {"ligand": "OtBu", "count": 1, "distances_Å": {"As–O": 1.775}, "bond_order": 0.81, "relaxed_force_constant_N_per_m": 339, "ligand's_intrinsic_charge_e": -0.4}], "angles_degrees": {"O–As–O": [95, 97, 103]}, "centre's_charge_e": {"intrinsic": 1.21, "Bader": 1.8}, "dipole_moment_D": 1.51, "highest_filled_level_eV": -6.95, "orbital_gap_eV": 6.73, "zero_point_energy_kJ_per_mol": 992.7, "entropy_at_298_K_J_per_mol_K": 623, "strongest_harmonic_infrared_bands_[cm⁻¹,km/mol]": [[955, 248], [964, 291], [1210, 345], [1390, 126], [3137, 195]], "atoms_Å": "As 0.000 0.000 0.000; C -0.167 -2.145 -3.456; C 0.532 -1.687 -2.187; C 0.906 -2.890 -1.329; C 1.769 -0.869 -2.534; O -0.435 -0.880 -1.506; H 0.489 -2.784 -4.050; H -0.455 -1.283 -4.059; H -1.069 -2.706 -3.208; H 1.392 -2.576 -0.402; H 0.013 -3.464 -1.075; H 1.596 -3.546 -1.863; H 2.466 -1.464 -3.126; H 2.293 -0.537 -1.635; H 1.491 0.016 -3.107; C -1.119 3.419 -0.270; C -0.346 2.601 -1.293; C 0.704 3.462 -1.976; C -1.284 2.000 -2.327; O 0.417 1.596 -0.596; H -1.630 4.251 -0.759; H -0.436 3.824 0.478; H -1.858 2.796 0.233; H 0.231 4.291 -2.508; H 1.273 2.869 -2.694; H 1.396 3.870 -1.239; H -1.799 2.805 -2.856; H -0.732 1.406 -3.055; H -2.029 1.359 -1.858; C -3.432 -1.128 -0.249; C -2.600 -0.640 0.928; C -1.880 -1.806 1.592; C -3.474 0.079 1.941; O -1.680 0.353 0.452; H -2.792 -1.592 -0.998; H -3.949 -0.286 -0.714; H -4.180 -1.851 0.083; H -2.608 -2.508 2.002; H -1.265 -2.355 0.874; H -1.244 -1.459 2.409; H -2.873 0.432 2.781; H -4.251 -0.587 2.323; H -3.954 0.940 1.476"}}, {"species": "H2O", "name": "water", "formula": "H2O", "smiles": "O", "spin": "singlet"}, {"species": "As(OH)(OtBu)2", "name": "bis(tert-butoxy)(hydroxy)arsine", "formula": "C8H19AsO3", "spin": "singlet", "starts_relaxed": {"by the learned potential": 44, "by DFT, until clearly higher": 2}, "in_PBE0-D3(BJ)": {"bonds_to_the_centre": [{"ligand": "OH", "count": 1, "distances_Å": {"As–O": 1.764}, "bond_order": 0.86, "relaxed_force_constant_N_per_m": 370, "ligand's_intrinsic_charge_e": -0.42}, {"ligand": "OtBu", "count": 1, "distances_Å": {"As–O": 1.771}, "bond_order": 0.82, "relaxed_force_constant_N_per_m": 354, "ligand's_intrinsic_charge_e": -0.4}, {"ligand": "OtBu", "count": 1, "distances_Å": {"As–O": 1.793}, "bond_order": 0.78, "relaxed_force_constant_N_per_m": 314, "ligand's_intrinsic_charge_e": -0.42}], "angles_degrees": {"O–As–O": [93, 95, 100]}, "centre's_charge_e": {"intrinsic": 1.23, "Bader": 1.8}, "dipole_moment_D": 2.22, "highest_filled_level_eV": -7.21, "orbital_gap_eV": 6.98, "zero_point_energy_kJ_per_mol": 697.9, "entropy_at_298_K_J_per_mol_K": 531, "strongest_harmonic_infrared_bands_[cm⁻¹,km/mol]": [[644, 96], [696, 126], [957, 227], [968, 160], [1213, 175]], "atoms_Å": "As 0.000 0.000 0.000; O 0.434 -1.594 0.619; H -0.282 -1.929 1.170; C -3.060 1.368 1.364; C -1.596 1.673 1.641; C -1.092 2.766 0.708; C -1.399 2.088 3.089; O -0.841 0.461 1.489; H -3.674 2.257 1.523; H -3.188 1.023 0.338; H -3.410 0.581 2.034; H -0.030 2.959 0.870; H -1.637 3.693 0.892; H -1.248 2.498 -0.340; H -1.714 1.284 3.754; H -0.347 2.304 3.284; H -1.987 2.979 3.318; C -1.219 0.781 -2.983; C -1.490 -0.562 -2.318; C -0.450 -1.592 -2.738; C -2.885 -1.051 -2.668; O -1.500 -0.407 -0.892; H -0.226 1.155 -2.723; H -1.268 0.691 -4.070; H -1.961 1.516 -2.666; H 0.563 -1.247 -2.518; H -0.610 -2.531 -2.207; H -0.510 -1.780 -3.811; H -2.987 -1.188 -3.746; H -3.086 -2.002 -2.174; H -3.632 -0.327 -2.337"}}, {"species": "tBuOH", "name": "tert-butanol", "formula": "C4H10O", "smiles": "CC(C)(C)O", "spin": "singlet"}], "run_times": ["search over shapes, conformers and spins, with the learned potential OrbMol-v2, 4 runs (3 to 43 atoms): 13 to 614 s each on 4 vCPUs (AMD EPYC).", "PBE0-D3(BJ) relaxations and vibrations, in the DFT code, 2 runs (31 to 43 atoms): 357 to 626 s each on 16 vCPUs (AMD EPYC).", "single points in four functionals, with PBE0's charges and bond orders, in the DFT code, 2 runs (31 to 43 atoms): 167 to 363 s each on 16 vCPUs (AMD EPYC).", "PBE0-D3(BJ) relaxations and vibrations, in the DFT code, 2 runs (3 to 15 atoms): 7 to 30 s each on 4 vCPUs (AMD EPYC).", "single points in four functionals, with PBE0's charges and bond orders, in the DFT code, 2 runs (3 to 15 atoms): 13 to 38 s each on 4 vCPUs (AMD EPYC).", "CCSD(T) in a triple-zeta basis, and MP2 in a quadruple-zeta one, in the DFT code, 2 runs (31 to 43 atoms): 49 to 175 s each on one H200.", "CCSD(T) in a triple-zeta basis, and MP2 in a quadruple-zeta one, in the DFT code (3 atoms): 3 s on 4 vCPUs (AMD EPYC).", "CCSD(T) in a triple-zeta basis, and MP2 in a quadruple-zeta one, in the DFT code (15 atoms): 28 s on 16 vCPUs (AMD EPYC).", "search for the saddle point, with the learned potential OrbMol-v2 (46 atoms): 2,939 s on 4 vCPUs (AMD EPYC).", "PBE0-D3(BJ) saddle search and vibrations, in the DFT code (46 atoms): 485 s on 16 vCPUs (AMD EPYC).", "ωB97M-V saddle search, relaxations and vibrations, in the DFT code (46 atoms): 22 s on one H200."]}